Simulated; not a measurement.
{"reaction": "BBr3(OMe2) → BBr3 + Me2O", "what": "Loss of OMe2 from tribromo(dimethyl ether)boron as a neutral molecule, in the gas", "ligands": {"OMe2": "dimethyl ether"}, "about": "Each species is calculated as one uncharged molecule in vacuum, in its lowest form found, whatever its form in a real solid, liquid or vapour. Molecules are chosen to fill series, and some have never been made.", "series": ["Loss of OMe2 from MBr3(OMe2) as a neutral molecule, in the gas", "Loss of L from BBr3L as a neutral molecule, in the gas", "Loss of OMe2 from B(OMe2)Z3 as a neutral molecule, in the gas"], "method": {"program": "The DFT code, in Gaussian basis sets, with all electrons and scalar relativity (X2C).", "structures": "Shapes, conformers and spins were searched with the learned potential OrbMol-v2. The lowest few of each spin were then relaxed in PBE0-D3(BJ), which also gave the harmonic vibrations. That used x2c-TZVPPall on C and H, and the energies' basis on other atoms.", "energies": "Single points on those structures, each with a search for lower electronic states, in x2c-TZVPPall (quadruple zeta from K on) with added diffuse functions, and with no counterpoise correction. Open shells are unrestricted, and so is a singlet where that lowers it. Each species has the spin that is lowest in ωB97M-V, which is the main method. ωB97M(2) is a double hybrid.", "CCSD(T)": "On restricted Hartree–Fock orbitals, in x2c-TZVPPall, plus MP2's change on going to x2c-QZVPPall with added diffuse functions. Hf to Hg instead have cc-pwCVTZ-PP and cc-pwCVQZ-PP, with core potentials. The valence is correlated, with any shells just under it, and the rest is frozen. It isn't extrapolated to a complete basis.", "thermal_terms": "An ideal gas at 1 bar, of rigid rotors with PBE0-D3(BJ)'s unscaled harmonic vibrations. The entropy of modes under about 100 cm⁻¹ is damped by Grimme's formula. Only one conformer counts, so entropies and free energies of floppy molecules are rough. All the methods share these terms, and the spin–orbit shift.", "charges_and_bond_orders": "Intrinsic charges and spin populations come from the DFT code's own form of intrinsic atomic orbitals, and bond orders are Wiberg–Mayer indices in similar orbitals.", "spin_orbit_coupling": "Only degenerate radicals' first-order lowering is counted, from their PBE0 orbitals, or for a free atom from the DFT code's built-in PBE atom."}, "check_against_measurements": "On 25 measured binding enthalpies of neutral ligands (mostly CO on transition metals, and amines and ethers on group 13), ωB97M-V is off by a mean of 13 kJ/mol (12%), and misses the marks that were set beforehand. Its changes between like molecules are 52% off, and 23 of the 27 clear ones have the right sign. The other methods' mean errors are PBE0-D3(BJ) 14% (a miss), r²SCAN-D4 17% (a miss), ωB97M(2) 27% (a miss), CCSD(T) 9.9% on 18. CCSD(T)'s leaves out 2 cases with a free Cu atom or opposed spins, withheld by a rule made after this check showed that such values can be far off.", "check_of_the_search": "Of 139 random reactions that were searched again, with 2.5 times the effort and other random starts, 0 of 263 species and 2 of 32 saddles came out over 4 kJ/mol lower. The largest fall in a barrier was 41 kJ/mol (13%). The reaction enthalpies moved by a mean of 0.1 kJ/mol (0.04%). That leaves out 1 whose repeat hadn't ended.", "products_less_reactants": {"enthalpy_at_298_K_kJ_per_mol": {"ωB97M-V": 60.0, "PBE0-D3(BJ)": 52.5, "r²SCAN-D4": 48.0, "ωB97M(2)": 61.7, "CCSD(T)": 63.2}, "agreement": "The 5 values agree on its sign. They span 15 kJ/mol, or 25% of ωB97M-V's.", "its_parts_kJ_per_mol": {"ωB97M-V electronic energy": 68.5, "spin–orbit shift": 0.0, "PBE0-D3(BJ) zero-point energy": -9.3, "heating to 298 K": 0.8}, "PBE0-D3(BJ)_entropy_at_298_K_J_per_mol_K": 163, "ωB97M-V_Gibbs_energy_at_1_bar_kJ_per_mol": {"298 K": 11, "500 K": -23, "700 K": -55}, "D3(BJ)_dispersion's_part_of_PBE0's_value_kJ_per_mol": 18.9}, "the_broken_bond_in_PBE0-D3(BJ)": {"ligand": "OMe2", "distances_Å": {"B–O": 1.592}, "bond_order": 0.63, "relaxed_force_constant_N_per_m": 142, "ligand's_intrinsic_charge_e": 0.4, "ligand's_Bader_charge_e": 0.02, "electronic_energy_to_part_the_unrelaxed_fragments_kJ_per_mol": 172, "their_relaxation_afterwards_kJ_per_mol": {"the rest": -99, "the ligand": -11}}, "ceilings_on_the_rate": {"method": "A rough ceiling, as no path was searched: the equilibrium constant, times the rate at which the two products would rejoin if every collision of hard spheres 5 Å across did so, and at most kT/h. A barrier to rejoining, a change of spin or the need to line up makes the real rate lower, perhaps by powers of ten. It's the forward rate alone, in the high-pressure limit, so a small molecule at a reactor's pressure can be far slower, and a surface far faster. The rates aren't checked against measurements, and an error of 10 kJ/mol changes one 8-fold at 300 °C. The methods share their entropies, whose error can be tenfold too, and isn't in the spread.", "200 °C": {"log10_of_the_rate_per_s": {"ωB97M-V": 11.8, "PBE0-D3(BJ)": 12.6, "r²SCAN-D4": 13.0, "ωB97M(2)": 11.6, "CCSD(T)": 11.4}, "spread_across_methods_in_powers_of_ten": 1.6, "at the cap that kT/h sets": ["r²SCAN-D4"], "in_ωB97M-V": {"set_by": "the products' parting", "ΔH_kJ_per_mol": 57, "log10_of_the_prefactor_of_exp(−ΔH/RT)_per_s": 18.1}}, "300 °C": {"log10_of_the_rate_per_s": {"ωB97M-V": 12.9, "PBE0-D3(BJ)": 13.1, "r²SCAN-D4": 13.1, "ωB97M(2)": 12.7, "CCSD(T)": 12.6}, "spread_across_methods_in_powers_of_ten": 0.5, "at the cap that kT/h sets": ["PBE0-D3(BJ)", "r²SCAN-D4"], "in_ωB97M-V": {"set_by": "the products' parting", "ΔH_kJ_per_mol": 56, "log10_of_the_prefactor_of_exp(−ΔH/RT)_per_s": 18.0}}, "400 °C": "In every method it's at the cap that kT/h sets, 10^13.1 per s, so the energies don't limit it."}, "species": [{"species": "BBr3(OMe2)", "name": "tribromo(dimethyl ether)boron", "formula": "C2H6BBr3O", "spin": "singlet", "starts_relaxed": {"by the learned potential": 32, "by DFT, until clearly higher": 1}, "in_PBE0-D3(BJ)": {"bonds_to_the_centre": [{"ligand": "Br", "count": 2, "distances_Å": {"B–Br": 1.983}, "bond_order": 1.01, "relaxed_force_constant_N_per_m": 200, "ligand's_intrinsic_charge_e": -0.13}, {"ligand": "Br", "count": 1, "distances_Å": {"B–Br": 1.997}, "bond_order": 0.98, "relaxed_force_constant_N_per_m": 184, "ligand's_intrinsic_charge_e": -0.17}, {"ligand": "OMe2", "count": 1, "distances_Å": {"B–O": 1.592}, "bond_order": 0.63, "relaxed_force_constant_N_per_m": 142, "ligand's_intrinsic_charge_e": 0.4}], "angles_degrees": {"Br–B–Br": [111, 113], "Br–B–O": [106, 107]}, "centre's_charge_e": {"intrinsic": 0.03, "Bader": 1.67}, "dipole_moment_D": 6.06, "highest_filled_level_eV": -7.35, "orbital_gap_eV": 6.8, "zero_point_energy_kJ_per_mol": 234.7, "entropy_at_298_K_J_per_mol_K": 425, "strongest_harmonic_infrared_bands_[cm⁻¹,km/mol]": [[619, 147], [695, 234], [742, 156], [894, 94], [1043, 97]], "atoms_Å": "B 0.000 0.000 0.000; Br -0.988 -0.157 -1.712; Br 0.823 -1.732 0.505; Br -1.106 0.788 1.464; C 0.850 2.316 -0.803; O 1.195 1.022 -0.249; C 2.160 1.176 0.821; H 0.345 2.905 -0.038; H 1.781 2.781 -1.118; H 0.197 2.136 -1.648; H 1.706 1.750 1.627; H 2.426 0.180 1.155; H 3.020 1.689 0.397"}}, {"species": "BBr3", "name": "boron tribromide", "formula": "BBr3", "spin": "singlet", "starts_relaxed": {"by the learned potential": 16, "by DFT, until clearly higher": 3}, "in_PBE0-D3(BJ)": {"bonds_to_the_centre": [{"ligand": "Br", "count": 3, "distances_Å": {"B–Br": 1.894}, "bond_order": 1.24, "relaxed_force_constant_N_per_m": 291, "ligand's_intrinsic_charge_e": 0.02}], "angles_degrees": {"Br–B–Br": [120]}, "centre's_charge_e": {"intrinsic": -0.05, "Bader": 1.67}, "dipole_moment_D": 0.0, "highest_filled_level_eV": -8.27, "orbital_gap_eV": 6.2, "zero_point_energy_kJ_per_mol": 15.8, "entropy_at_298_K_J_per_mol_K": 324, "strongest_harmonic_infrared_bands_[cm⁻¹,km/mol]": [[834, 570]], "atoms_Å": "B 0.000 0.000 0.000; Br 0.045 -1.893 -0.015; Br -1.156 0.911 1.192; Br 1.111 0.983 -1.178"}}, {"species": "Me2O", "name": "dimethyl ether", "formula": "C2H6O", "smiles": "COC", "spin": "singlet"}], "run_times": ["search over shapes, conformers and spins, with the learned potential OrbMol-v2, 3 runs (4 to 13 atoms): 13 to 40 s each on 4 vCPUs (AMD EPYC).", "PBE0-D3(BJ) relaxations and vibrations, in the DFT code (13 atoms): 230 s on 8 vCPUs (AMD EPYC).", "single points in four functionals, with PBE0's charges and bond orders, in the DFT code (13 atoms): 169 s on 8 vCPUs (AMD EPYC).", "PBE0-D3(BJ) relaxations and vibrations, in the DFT code, 2 runs (4 to 9 atoms): 11 to 361 s each on 4 vCPUs (AMD EPYC).", "single points in four functionals, with PBE0's charges and bond orders, in the DFT code, 2 runs (4 to 9 atoms): 22 to 73 s each on 4 vCPUs (AMD EPYC).", "CCSD(T) in a triple-zeta basis, and MP2 in a quadruple-zeta one, in the DFT code (13 atoms): 390 s on 16 vCPUs (AMD EPYC).", "CCSD(T) in a triple-zeta basis, and MP2 in a quadruple-zeta one, in the DFT code, 2 runs (4 to 9 atoms): 9 to 27 s each on 8 vCPUs (AMD EPYC).", "PBE0-D3(BJ) single points of the two unrelaxed fragments, in the DFT code (4 atoms): 10 s on 4 vCPUs (AMD EPYC)."]}